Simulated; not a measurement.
{"formula": "AgScZrS4", "space_group": "Imma", "property": "elastic stiffness", "method": {"name": "r²SCAN, from the stresses under strains of about 1% with the atoms relaxed, at 0 K", "program": "dft", "known_error": "In our tests of r²SCAN on semiconductors and insulators without moments, the bulk modulus was typically 6% from the measured one (167 crystals), and the shear modulus 4%, mostly too high (57)."}, "notes": ["The constants are the independent ones, in Voigt's notation, with x along a and y in the plane of a and b.", "The first three moduli are a polycrystal's, as Hill's means of Reuss's and Voigt's bounds, and they give the sound speeds and the Debye temperature. The hydrostatic bulk modulus is a single crystal's, in the limit of zero pressure. The minimum conductivity is Cahill's estimate of what vibrations alone would carry in the same solid fully disordered, at high temperature, and isn't the crystal's.", "An elastically stable crystal can still have unstable vibrations.", "The remaining notes are on the crystal's structure and ground state.", "r²SCAN puts Cu's and Ag's filled d levels too high, so such a compound's gap is typically 0.6 to 1.1 eV too narrow, and can close."], "structure": {"cell": {"a": 7.589, "b": 7.593, "c": 10.738}, "sites": [["Ag", "4e", 0, 0.25, 0.6203], ["Sc", "4a", 0, 0, 0], ["Zr", "4c", 0.25, 0.25, 0.25], ["S", "8h", 0, 0.019, 0.2426], ["S", "8i", 0.2299, 0.25, 0.0121]], "relaxed_in": "r²SCAN", "starting_structure": "a calculated one from the Alexandria database"}, "values": {"bulk_modulus_GPa": 75.1, "shear_modulus_GPa": 25.5, "young_modulus_GPa": 68.8, "poisson_ratio": 0.35, "elastically_stable": true, "elastic_constants_GPa": {"C11": 124, "C12": 47.0, "C13": 62.3, "C22": 107, "C23": 65.0, "C33": 96.8, "C44": 33.3, "C55": 34.3, "C66": 16.8}, "density_g_per_cm3": 4.0, "hydrostatic_bulk_modulus_GPa": 75.0, "bulk_modulus_bounds_GPa": [75.0, 75.2], "shear_modulus_bounds_GPa": [24.0, 27.1], "universal_anisotropy_index": 0.66, "bulk_over_shear_modulus": 2.94, "young_moduli_along_x_y_z_GPa": [83.2, 63.4, 46.3], "linear_compressibilities_along_x_y_z_per_TPa": [3.96, 4.83, 4.53], "longitudinal_sound_speed_km_per_s": 5.23, "transverse_sound_speed_km_per_s": 2.53, "mean_sound_speed_km_per_s": 2.84, "debye_temperature_K": 301, "minimum_lattice_thermal_conductivity_W_per_m_K": 0.73}, "ground_state": {"method": "r²SCAN", "program": "dft", "energy_above_hull_meV_per_atom": 0, "magnetic_order": "none"}, "run_times": {"this_property": ["r²SCAN relaxation in a fixed cell for the elastic constants, 7 runs (14 atoms, 192 k-points): from 11 s (2 steps) to 76 s (4 steps) on 16 vCPUs (AMD EPYC), summing to 5.1 min.", "r²SCAN single point for the elastic constants (14 atoms, 192 k-points): 23 s on 4 vCPUs (AMD EPYC).", "Together these used 83 vCPU-minutes."]}}